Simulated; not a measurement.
{"formula": "Pd5TlTe", "space_group": "P4/mmm", "property": "relaxed structure and formation energy", "method": {"name": "r²SCAN", "program": "dft", "known_error": "On alloys and other crystals with few anions or none in our tests, it missed measured formation enthalpies by 0.05 eV per atom and volumes by 1.5% on average. Its competing phases and elements may have used any of our builds. Put on one zero, their energies agreed within 0.13 meV per atom in nine of ten, but about one magnetic run in fifty ended in another state."}, "notes": ["A learned potential took the relaxation's first steps, and DFT finished it. No distortion of lower symmetry was looked for, except any that an order of spins or orbitals brings, so the crystal may be unstable against one.", "The values with spin–orbit coupling rest on a further run, with no atom moved. All the others leave it out.", "The hull is built from a list of measured and predicted phases of these elements, in the same method. Most of those were relaxed by a learned potential and then loosely by DFT, which in a few left the potential's cell as it was.", "In our tests the cohesive energies of 22 transition metals missed by 0.4 eV per atom on average, and a compound carries its elements' errors in proportion.", "Without spin–orbit coupling, which lowers free atoms of Tl, Pb, Bi and Po, the cohesive energy is too high.", "The states at the Fermi level are averaged over about 0.1 eV.", "A label such as Pd1 counts that element's sites, in the structure's order.", "Our list of phases has no other structure of this formula, so none was compared."], "values": {"formation_energy_eV_per_atom": -0.293, "energy_above_hull_meV_per_atom": 0, "cohesive_energy_eV_per_atom": 3.84, "band_gap_eV": 0.0, "states_at_fermi_level_per_eV_per_atom": 0.38, "unenhanced_sommerfeld_coefficient_mJ_per_K2_per_mol_of_atoms": 0.91, "density_g_per_cm3": 11.47, "volume_Å3_per_atom": 17.87, "magnetic_order": "none", "formation_energy_with_spin_orbit_eV_per_atom": -0.287, "band_gap_with_spin_orbit_eV": 0.0, "states_at_fermi_level_with_spin_orbit_per_eV_per_atom": 0.41, "dimensions_of_bonding": 3, "is_polar": false, "nearest_neighbours_Å": {"Pd–Te": 2.67, "Pd–Pd": 2.87, "Pd–Tl": 2.87}, "neighbours": {"Pd1": "8 Pd at 2.87 Å and 4 Tl at 2.91 Å [cuboctahedron]", "Pd2": "2 Te at 2.67 Å, 7 Pd (2 at 2.87, 4 at 2.91 and 1 at 3.39 Å) and 2 Tl at 2.87 Å", "Tl": "12 Pd (8 at 2.87 and 4 at 2.91 Å) [cuboctahedron]", "Te": "8 Pd at 2.67 Å [TePd₈ cube]"}, "lowest_mixture_of_other_formulas": [{"formula": "Pd3Tl", "space_group": "I4/mmm", "share_of_atoms": 0.571, "formation_energy_eV_per_atom": -0.248, "structure_is_from": "the Materials Project"}, {"formula": "Pd3Te2", "space_group": "R32", "share_of_atoms": 0.306, "formation_energy_eV_per_atom": -0.398, "structure_is_from": "OQMD"}, {"formula": "Pd5Te", "space_group": "C2/m", "share_of_atoms": 0.122, "formation_energy_eV_per_atom": -0.208, "structure_is_by_analogy": true}], "energy_above_that_mixture_meV_per_atom": -4}, "structure": {"cell": {"a": 4.118, "c": 7.378}, "sites": [["Pd", "1a", 0, 0, 0], ["Pd", "4i", 0, 0.5, 0.2705], ["Tl", "1c", 0.5, 0.5, 0], ["Te", "1b", 0, 0, 0.5]], "relaxed_in": "r²SCAN", "before_relaxation": {"source": "a calculated one from the Alexandria database", "space_group": "P4/mmm", "cell": {"a": 4.15, "c": 7.442}, "sites": [["Pd", "1a", 0, 0, 0], ["Pd", "4i", 0, 0.5, 0.2716], ["Tl", "1c", 0.5, 0.5, 0], ["Te", "1b", 0, 0, 0.5]]}}, "notes_on_the_results": {"notes": ["The formation energy is relative to fcc Pd (ferromagnetic in r²SCAN, unlike the real metal; the moments lower that metal by about 10 meV per Pd atom), hcp Tl and trigonal Te.", "The relaxed crystal is itself among the listed phases, one built by analogy.", "No lower state came from starting with parallel spins."]}, "run_times": {"relaxation_and_ground_state": ["r²SCAN single point, 5 runs (7 atoms): from 9 s (64 k-points, spin-polarised) to 14 s (294 k-points, spin-polarised, light settings) on 4 vCPUs (Intel Xeon), summing to 60 s.", "r²SCAN relaxation (7 atoms, 294 k-points, 5 steps): 23 s on 4 vCPUs (Intel Xeon).", "r²SCAN single point with band energies (7 atoms, 384 k-points, bands at 160 k-points): 20 s on 4 vCPUs (Intel Xeon).", "r²SCAN single point with density of states (7 atoms, 144 k-points, 1,152-point k-mesh for the density of states): 12 s on 4 vCPUs (Intel Xeon).", "r²SCAN+SOC single point with density of states (7 atoms, 144 k-points, 1,152-point k-mesh for the density of states): 19 s on 16 vCPUs (Intel Xeon).", "Together these used 13 vCPU-minutes."]}}